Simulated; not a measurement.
{"formula": "Ca2AuSb", "space_group": "Amm2", "property": "band gap", "method": {"name": "HSE06, without phonons or spin–orbit coupling, but for the values that name the coupling", "program": "dft", "known_error": "In our tests HSE06 closed several narrow gaps, of up to 0.3 eV, and an optical one of 0.75 eV. A zero can also be false where the real crystal has a lower symmetry."}, "structure": {"cell": {"a": 4.522, "b": 4.236, "c": 11.382}, "sites": [["Ca", "2a", 0, 0, 0], ["Ca", "2b", 0.5, 0, 0.2807], ["Au", "2a", 0, 0, 0.7314], ["Sb", "2b", 0.5, 0, 0.5618]], "relaxed_in": "r²SCAN+rVV10", "starting_structure": "a calculated one from the Alexandria database"}, "values": {"band_gap_eV": 0.0, "band_gap_with_spin_orbit_eV": 0.0}, "ground_state": {"method": "r²SCAN+rVV10", "program": "dft", "energy_above_hull_meV_per_atom": 76, "band_gap_eV": 0.0, "band_gap_with_spin_orbit_eV": 0.0, "magnetic_order": "none"}, "notes_on_the_results": {"notes": ["When HSE06 is made self-consistent with spin–orbit coupling, there is still no gap.", "The remaining notes are on the crystal's structure and ground state.", "Another structure of this formula, one from our own calculations in space group P2_1/m, lies 75 meV per atom below the crystal."]}, "run_times": {"this_property": ["HSE06 single point with band energies (4 atoms, 144 k-points, bands at 6 k-points): 31 s on 16 vCPUs (Intel Xeon).", "r²SCAN+SOC single point with band energies (4 atoms, 240 k-points, with a search for the band edges over many further k-points): 15 s on 16 vCPUs (Intel Xeon).", "HSE06+SOC single point with band energies (4 atoms, 144 k-points, bands at 3 k-points): 4.5 min on 16 vCPUs (Intel Xeon).", "r²SCAN single point, 2 runs (4 atoms): 9 s (96 k-points) and 79 s (1,944 k-points) on 4 vCPUs (Intel Xeon).", "r²SCAN single point with band energies, 2 runs (4 atoms, 420 k-points): 16 s (bands at 17 k-points) and 32 s (bands at 318 k-points) on 4 vCPUs (Intel Xeon).", "r²SCAN single point with band energies (4 atoms, 420 k-points, bands at 1,108 k-points): 38 s on 16 vCPUs (Intel Xeon).", "Together these used 1.7 vCPU-hours."]}}